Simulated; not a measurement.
{"material": "amorphous SiO₂/largely crystalline HfO₂ with an oxide layer of Gd, at 3.6×10¹⁴ cations/cm²", "family": "thinner and thicker dipole layers between amorphous silica and largely crystalline hafnia", "design": {"dopant": "Gd", "codopant": null, "share": 50, "cations": 4}, "added_cations_1e14_per_cm2": {"Gd": 3.63}, "method": "Learned potentials made this structure. NEP89 quenched the two films, and PET-MAD relaxed them, and then, with every mass set to 25 u, melted the middle of the stack at 5000 K, held it at 3200 K for 4.5 ps, cooled it to 1400 K in 9 ps and then to 100 K, and relaxed it. r²SCAN in VASP at 420 eV (PAW, Γ point, dipole correction) then relaxed it for up to 12 steps, towards 0.12 eV/Å. Atoms tagged 0 stayed where the potentials put them, and those tagged 2 moved as one body. A threshold shift is the vacuum step of a blank, which is the same stack with a layer of HfO₂, less this stack's. The learned potential is poor for open 4f shells, so it melted Y in place of Gd, and only the DFT relaxation tells the two apart. There Gd is trivalent, with its 4f electrons held in the core, so their levels are left out of the gap. Our DFT code has no PAW file of Eu, Gd or Yb with 4f in the core, so VASP calculated these cells. The undoped ones are our DFT code's. The blank's layer has as many cations as this one. What HSE06 adds to the blank is taken from a blank with eight. No cell was tested for whether bonds still join the silica to the hafnia.", "check_against_measurements": "At this dose the method failed its check. With La, Al and Y, mean shifts from the blank were 0.165 V off, where predicting no shift gives 0.166, though the three came out in the measured order. From the stack with no layer, which wasn't the check's zero, they were 0.05 V off. The measured values were interpolated or scaled from other doses, and the other elements and quantities are unchecked at this one. Measured with Gd alone, in other stacks: about −0.35 V from a cap of unknown dose, though +0.11 V without the gate's silicon overlayer (Caraveo-Frescas et al., Applied Physics Letters, 2012).", "limits": "There is no silicon channel, gate metal or fixed charge, and the layer was put at the interface by hand. The potentials have no explicit long-range electrostatics. PET-MAD's energies favour large dipoles more than r²SCAN's do, so it probably exaggerates differences between layers. The slab's free faces can set its gap. The melt's height is fixed by an assumed volume for each oxide, which the added thickness mostly repeats.", "note": "This is one small glass. Its step scatters from glass to glass by 0.6 to 1.2 V, depending on the layer, so only the mean of many is a prediction. A state's shares are of its weight inside VASP's PAW spheres, and another division would give other shares.", "zero_of_the_shifts": "The blank only adds HfO₂ to HfO₂, which should shift nothing, yet its vacuum step lies 0.21 ± 0.05 V from that of the stack with no layer, for an unknown cause. So the zero of these shifts is unsure by about that much, and those from the blank were mostly more negative than the measured ones.", "threshold_shift_of_all_cells_V": {"mean": -0.266, "standard_error": 0.08, "cells": 127, "mean_from_the_stack_with_no_layer": -0.051}, "r2SCAN": {"vacuum_step_hafnia_less_silica_eV": -0.208, "slab_gap_eV": 4.283, "highest_filled_state_shares": {"O": 0.89, "Si": 0.0, "Hf": 0.04, "Gd": 0.08}, "lowest_empty_state_shares": {"O": 0.38, "Si": 0.16, "Hf": 0.15, "Gd": 0.31}, "threshold_shift_V": -1.658, "largest_force_left_eV_per_angstrom": 0.092, "dopants": {"Gd": {"effective_coordination_number": 4.83, "oxygen_bond_angstrom": 2.268, "share_of_its_oxygens_on_Si": 0.4, "share_of_its_oxygens_on_Hf": 0.6}}, "Si_O_Si_bridges": 46, "oxygens_on_one_Si": 4, "O_O_bonds": 0}, "structure_from_the_learned_potentials": {"cell_angstrom": [10.5, 10.5, 28.0], "elements": "O Si O O Si Si O O O O O Si O Si O Si O O Si O O O O Si Si O Si O Si O Si O O O Si Si O O Si O O O Si O Si O Si Si Si O O O Si Si O O O Si O O O O O O O Si O O O O O O O O O Hf Hf O O O O O O O O Hf O O O O O O O Hf O O O O O O Hf Hf O O O O Hf O Hf Hf O O O Hf Hf O O O O Hf O O O Hf O Hf O O O Hf Hf Hf O Hf O Hf O Hf Hf Hf Hf O O Hf Gd O Gd Gd O O Gd O O O", "tags": "1000001100100110001011011011110010101011100100010011000011100010000010102122111222221221122212122111122111111221111212211121222222222211112211111111111111", "positions_angstrom": [[6.952, 10.097, 11.386], [5.124, 1.172, 6.261], [5.323, 3.706, 8.599], [8.865, 1.651, 5.964], [7.66, 2.62, 6.482], [10.136, 1.412, 6.934], [7.48, 2.036, 12.461], [2.96, 2.581, 11.887], [8.237, 4.099, 6.23], [4.528, 6.225, 8.605], [9.007, 9.404, 9.664], [8.641, 9.618, 8.09], [7.549, 8.554, 5.239], [3.468, 1.035, 11.981], [0.339, 5.054, 14.559], [0.167, 6.698, 8.625], [8.772, 8.165, 7.388], [3.753, 8.69, 9.066], [2.784, 9.909, 9.421], [9.89, 0.076, 7.812], [9.1, 2.754, 10.53], [5.032, 0.969, 12.58], [0.75, 8.021, 7.828], [9.487, 7.56, 11.51], [10.451, 9.831, 10.377], [2.434, 0.303, 8.124], [6.497, 8.498, 11.342], [7.888, 7.642, 11.662], [2.275, 3.774, 11.025], [3.355, 4.475, 10.063], [5.025, 7.752, 8.649], [9.002, 6.321, 5.42], [6.053, 1.837, 10.32], [10.246, 2.674, 7.962], [9.04, 2.43, 12.142], [6.013, 2.256, 8.795], [9.943, 1.41, 12.97], [3.163, 4.462, 7.201], [10.379, 2.396, 9.598], [1.475, 4.765, 12.064], [5.313, 8.326, 12.387], [3.552, 1.296, 5.88], [1.809, 5.321, 6.899], [1.42, 9.255, 10.02], [9.44, 5.14, 6.448], [1.423, 5.681, 8.452], [2.34, 0.419, 6.515], [0.157, 5.035, 12.959], [8.935, 7.883, 5.78], [7.305, 10.165, 7.366], [3.473, 0.404, 10.491], [9.445, 3.914, 12.79], [4.047, 4.688, 8.593], [1.264, 8.144, 6.279], [5.156, 1.198, 7.898], [0.493, 4.634, 6.179], [6.148, 8.05, 9.791], [6.414, 1.08, 11.693], [0.179, 0.902, 10.179], [9.471, 5.82, 7.926], [0.996, 1.225, 6.109], [10.416, 8.448, 5.376], [9.991, 6.529, 12.687], [2.024, 6.709, 6.033], [6.22, 2.295, 5.77], [6.49, 9.203, 6.318], [7.465, 2.416, 8.087], [5.609, 8.139, 7.173], [10.166, 6.986, 10.138], [2.268, 9.375, 5.992], [1.153, 3.243, 10.015], [5.518, 10.246, 5.583], [4.415, 5.08, 22.711], [3.02, 5.124, 18.993], [6.899, 10.329, 20.944], [8.374, 3.33, 22.33], [9.372, 6.93, 18.641], [5.457, 10.489, 17.15], [8.248, 8.626, 18.886], [1.649, 3.326, 20.945], [4.417, 8.578, 22.708], [6.896, 3.331, 20.948], [9.622, 3.338, 20.743], [4.417, 1.579, 22.708], [8.241, 5.052, 18.553], [5.784, 5.08, 21.238], [4.374, 10.332, 20.751], [0.19, 3.558, 17.115], [8.241, 1.538, 19.065], [1.649, 6.826, 20.947], [1.975, 1.574, 22.758], [9.669, 1.582, 22.697], [8.061, 10.376, 17.08], [0.536, 5.077, 21.23], [8.106, 7.108, 16.935], [7.229, 8.581, 22.759], [1.974, 5.074, 22.76], [0.281, 1.725, 19.02], [3.015, 8.745, 18.36], [5.51, 1.656, 19.154], [1.415, 1.805, 17.279], [0.539, 8.576, 21.227], [4.371, 6.832, 20.752], [0.183, 6.666, 17.024], [0.638, 10.34, 17.308], [2.736, 6.698, 16.988], [6.86, 1.51, 17.594], [5.506, 5.067, 19.064], [6.747, 8.67, 17.199], [0.539, 1.576, 21.227], [7.23, 1.579, 22.758], [8.269, 2.797, 16.885], [5.51, 8.551, 19.029], [9.481, 10.249, 18.609], [4.244, 3.4, 18.576], [1.975, 8.578, 22.758], [0.788, 1.701, 15.366], [6.898, 6.829, 20.948], [1.652, 10.327, 20.942], [1.606, 5.123, 17.575], [0.112, 8.608, 15.182], [5.583, 6.723, 17.088], [9.668, 5.082, 22.704], [9.337, 3.301, 18.666], [9.669, 8.578, 22.699], [8.375, 6.828, 22.331], [4.369, 3.335, 20.753], [9.622, 6.831, 20.743], [7.227, 5.079, 22.761], [3.12, 3.326, 22.337], [8.375, 10.328, 22.328], [5.786, 1.579, 21.236], [9.625, 10.33, 20.743], [3.122, 10.326, 22.334], [5.724, 3.333, 17.13], [6.883, 5.122, 17.067], [3.059, 1.407, 18.416], [4.181, 6.836, 18.541], [3.121, 6.826, 22.337], [5.787, 8.58, 21.236], [4.198, 10.295, 18.685], [0.258, 5.102, 19.143], [0.267, 8.475, 19.024], [1.521, 8.476, 16.835], [4.577, 9.302, 14.218], [10.164, 9.056, 11.819], [9.394, 6.806, 15.194], [9.583, 3.224, 15.187], [6.283, 8.771, 15.284], [2.693, 9.312, 15.446], [0.821, 10.413, 14.159], [8.039, 4.97, 15.418], [2.744, 3.479, 17.092], [2.693, 0.11, 13.016]]}, "structure_after_r2SCAN": {"cell_angstrom": [10.5, 10.5, 28.0], "elements": "O Si O O Si Si O O O O O Si O Si O Si O O Si O O O O Si Si O Si O Si O Si O O O Si Si O O Si O O O Si O Si O Si Si Si O O O Si Si O O O Si O O O O O O O Si O O O O O O O O O Hf Hf O O O O O O O O Hf O O O O O O O Hf O O O O O O Hf Hf O O O O Hf O Hf Hf O O O Hf Hf O O O O Hf O O O Hf O Hf O O O Hf Hf Hf O Hf O Hf O Hf Hf Hf Hf O O Hf Gd O Gd Gd O O Gd O O O", "tags": "1000001100100110001011011011110010101011100100010011000011100010000010102122111222221221122212122111122111111221111212211121222222222211112211111111111111", "positions_angstrom": [[6.966, 10.129, 11.398], [5.124, 1.172, 6.261], [5.323, 3.706, 8.599], [8.865, 1.651, 5.964], [7.66, 2.62, 6.482], [10.136, 1.412, 6.934], [7.46, 2.102, 12.454], [2.944, 2.587, 11.858], [8.237, 4.099, 6.23], [4.528, 6.225, 8.605], [9.002, 9.423, 9.662], [8.641, 9.618, 8.09], [7.549, 8.554, 5.239], [3.474, 1.05, 11.964], [0.355, 5.11, 14.491], [0.167, 6.698, 8.625], [8.772, 8.165, 7.388], [3.753, 8.69, 9.066], [2.793, 9.914, 9.426], [9.89, 0.076, 7.812], [9.053, 2.746, 10.491], [5.034, 1.019, 12.569], [0.75, 8.021, 7.828], [9.474, 7.611, 11.484], [10.453, 9.857, 10.37], [2.434, 0.303, 8.124], [6.491, 8.533, 11.338], [7.878, 7.67, 11.637], [2.265, 3.79, 11.011], [3.346, 4.467, 10.042], [5.025, 7.752, 8.649], [9.002, 6.321, 5.42], [6.066, 1.834, 10.308], [10.246, 2.674, 7.962], [9.014, 2.513, 12.121], [6.013, 2.256, 8.795], [9.918, 1.544, 13.005], [3.163, 4.462, 7.201], [10.362, 2.41, 9.601], [1.497, 4.824, 12.022], [5.303, 8.367, 12.376], [3.552, 1.296, 5.88], [1.809, 5.321, 6.899], [1.42, 9.275, 10.014], [9.44, 5.14, 6.448], [1.423, 5.681, 8.452], [2.34, 0.419, 6.515], [0.17, 5.105, 12.9], [8.935, 7.883, 5.78], [7.305, 10.165, 7.366], [3.499, 0.419, 10.47], [9.432, 4.029, 12.666], [4.047, 4.688, 8.593], [1.264, 8.144, 6.279], [5.156, 1.198, 7.898], [0.493, 4.634, 6.179], [6.15, 8.083, 9.781], [6.42, 1.113, 11.699], [0.185, 0.925, 10.18], [9.471, 5.82, 7.926], [0.996, 1.225, 6.109], [10.416, 8.448, 5.376], [10.012, 6.595, 12.643], [2.024, 6.709, 6.033], [6.22, 2.295, 5.77], [6.49, 9.203, 6.318], [7.465, 2.416, 8.087], [5.609, 8.139, 7.173], [10.148, 7.019, 10.115], [2.268, 9.375, 5.992], [1.118, 3.277, 10.02], [5.518, 10.246, 5.583], [4.471, 5.176, 22.565], [3.088, 5.217, 18.858], [6.955, 10.425, 20.797], [8.43, 3.425, 22.184], [9.417, 6.98, 18.532], [5.503, 10.551, 16.982], [8.326, 8.716, 18.75], [1.705, 3.422, 20.798], [4.473, 8.674, 22.562], [6.952, 3.426, 20.802], [9.678, 3.434, 20.597], [4.473, 1.675, 22.562], [8.299, 5.108, 18.444], [5.84, 5.176, 21.092], [4.431, 10.427, 20.605], [0.245, 3.632, 17.024], [8.278, 1.616, 18.959], [1.706, 6.922, 20.801], [2.031, 1.67, 22.612], [9.725, 1.677, 22.55], [8.109, 10.465, 16.976], [0.592, 5.172, 21.084], [8.096, 7.134, 16.897], [7.285, 8.676, 22.613], [2.03, 5.17, 22.614], [0.327, 1.806, 18.908], [3.075, 8.828, 18.279], [5.556, 1.719, 19.014], [1.48, 1.9, 17.194], [0.595, 8.671, 21.081], [4.427, 6.927, 20.606], [0.189, 6.7, 16.92], [0.667, 10.457, 17.184], [2.738, 6.797, 16.899], [6.909, 1.589, 17.48], [5.569, 5.164, 18.921], [6.828, 8.761, 17.131], [0.596, 1.671, 21.08], [7.286, 1.674, 22.612], [8.338, 2.823, 16.788], [5.576, 8.661, 18.904], [9.53, 10.352, 18.484], [4.301, 3.491, 18.449], [2.031, 8.673, 22.612], [0.927, 1.818, 15.28], [6.954, 6.925, 20.802], [1.708, 10.422, 20.795], [1.648, 5.199, 17.468], [0.125, 8.656, 15.198], [5.579, 6.836, 16.971], [9.724, 5.177, 22.558], [9.378, 3.37, 18.549], [9.726, 8.673, 22.553], [8.431, 6.923, 22.185], [4.426, 3.43, 20.607], [9.678, 6.926, 20.596], [7.284, 5.175, 22.615], [3.176, 3.421, 22.191], [8.432, 10.423, 22.182], [5.843, 1.674, 21.09], [9.681, 10.426, 20.596], [3.178, 10.421, 22.188], [5.783, 3.412, 17.03], [6.889, 5.24, 17.004], [3.127, 1.48, 18.276], [4.201, 6.943, 18.424], [3.177, 6.921, 22.191], [5.844, 8.675, 21.09], [4.26, 10.378, 18.551], [0.314, 5.195, 19.022], [0.333, 8.55, 18.849], [1.506, 8.527, 16.814], [4.651, 9.354, 14.272], [10.149, 9.097, 11.805], [9.339, 6.876, 15.102], [9.627, 3.246, 15.089], [6.481, 8.796, 15.183], [2.708, 9.392, 15.435], [0.866, 10.453, 14.187], [8.026, 5.015, 15.363], [2.797, 3.568, 17.002], [2.703, 0.103, 12.971]]}, "run_times": ["melt and quench of 2 cells with the learned potential PET-MAD, 64 runs (154 atoms): 1,945 to 4,539 s each on 4 vCPUs (AMD EPYC, Intel Xeon).", "r²SCAN relaxation in VASP, 128 runs (154 atoms): 628 to 22,147 s each on 16 vCPUs (AMD EPYC, Intel Xeon).", "HSE06 single point in VASP, 4 runs (154 atoms): 990 to 1,889 s each on 16 vCPUs (AMD EPYC)."]}